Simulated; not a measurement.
{"formula": "Y2ScInC", "space_group": "P4/mmm", "property": "orbital make-up of the electronic states", "method": {"name": "r²SCAN, with Löwdin's projections of the states", "program": "our DFT code", "known_error": "In our tests on 61 crystals, our DFT code and VASP agreed within 0.05 eV on a centre and 1 point on a share nine times in ten, but another choice of orbitals often changes a share by 10 to 60% of itself, and typically moves a centre by 0.1 eV, or by 0.3 for an early metal's d and 0.7 for a metal's p."}, "notes": ["Our DFT code projects the states on free atoms' orbitals, made orthogonal by Löwdin's method, and our own script averages over energy, so counts and shares are approximate.", "A shell's centre is the mean energy of the middle 80% of its filled states, over all its element's atoms, and its marks are the means around their 10% and 90% points. Its count includes its share of the bonds, so a formally empty shell has one too.", "Energies are from the Fermi level, and states are counted down to −17 eV. A shell may have gaps between its marks, so its centre is a mean and needn't be a level. Weight in a distant band can pull a mark far out, and the centre too.", "Densities of states are of both spins, and are converged to about 5%, except beside narrow peaks and in dips. Those at the Fermi level are averaged over about 0.1 eV, so beside a steep edge they take in its tail.", "The rest of the states lies in shells that aren't named, such as most elements' outer s, or in no orbital, as between the atoms. Most metals' empty p shells aren't projected on, so their neighbours' counts and shares take in part of that weight.", "The d shells of Y and Sc are wide enough to take in part of the neighbours' states, so their weight in the filled states and at the Fermi level can be too high.", "These states are calculated without spin–orbit coupling, which would split In 5p."], "caution": "The crystal's structure or ground state is in some doubt; see the notes after the results.", "structure": {"cell": {"a": 4.913, "c": 4.583}, "sites": [["Y", "2e", 0, 0.5, 0.5], ["Sc", "1a", 0, 0, 0], ["In", "1c", 0.5, 0.5, 0], ["C", "1b", 0, 0, 0.5]], "relaxed_in": "r²SCAN", "starting_structure": "a calculated one from the Alexandria database"}, "values": {"filled_shells": {"Y 4d": {"electrons_per_atom": 2.0, "centre_eV": null, "lower_mark_eV": null, "upper_mark_eV": -0.5}, "Sc 3d": {"electrons_per_atom": 1.6, "centre_eV": -1.65, "lower_mark_eV": null, "upper_mark_eV": -0.5}, "In 5s": {"electrons_per_atom": 1.2, "centre_eV": -5.43, "lower_mark_eV": -5.9, "upper_mark_eV": -4.0}, "In 5p": {"electrons_per_atom": 2.7, "centre_eV": -1.27, "lower_mark_eV": -3.0, "upper_mark_eV": -0.5}, "C 2p": {"electrons_per_atom": 3.4, "centre_eV": -2.09, "lower_mark_eV": -3.3, "upper_mark_eV": -1.1}}, "states_at_the_fermi_level_per_eV_per_atom": 0.096, "mean_states_per_eV_per_atom_in_ranges_from_the_fermi_level": {"−1.5 to 0 eV": 0.85, "−0.3 to 0 eV": 0.22, "0 to 0.3 eV": 0.15, "0 to 1.5 eV": 0.51}, "shares_at_the_fermi_level_percent": {"Y 4d": 51, "Sc 3d": 30, "In 5p": 15, "C 2p": 1, "the rest": 3}, "states_at_the_fermi_level_per_eV_per_atom_of_its_element": {"Y 4d": 0.12, "Sc 3d": 0.14, "In 5s": 0.001, "In 5p": 0.072, "C 2p": 0.006}}, "ground_state": {"method": "r²SCAN", "program": "our DFT code", "energy_above_hull_meV_per_atom": 18, "magnetic_order": "none"}, "notes_on_the_results": {"notes": ["Part of Y 4d lies far down, among the s bands, which pull its lower mark down to −6.6 eV, and can pull its centre too, which comes out at −1.96 eV, so neither is given as a value.", "Part of Sc 3d lies far down, among the s bands, which pull its lower mark down to −5.5 eV, so that isn't given as a value.", "Within 1.5 eV of the Fermi level the density of states, per eV and atom and averaged over about 0.1 eV, is highest (1.36) at −1.40 eV. It stays above half of that from −1.63 to −0.53 eV, which reaches beyond those 1.5 eV. Within 1.5 eV of the Fermi level it is lowest (0.083) at +0.05 eV.", "The remaining notes are on the crystal's structure and ground state.", "The ground state's bands, in r²SCAN, touch or overlap only slightly, and that functional can close a real gap."]}, "run_times": {"this_property": ["Our DFT code, r²SCAN single point with density of states (5 atoms, 392 k-points, 14×14×14 k-mesh for the density of states): 21 s on 4 vCPUs (AMD EPYC)."]}}